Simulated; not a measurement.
{"material": "amorphous SiO₂/largely crystalline HfO₂ with an oxide layer of 75% Ga and 25% Be", "family": "dipole layers between amorphous silica and largely crystalline hafnia", "design": {"dopant": "Be", "codopant": "Ga", "share": 75}, "added_cations_1e14_per_cm2": {"Be": 1.81, "Ga": 5.44}, "method": "Learned potentials made this structure. NEP89 quenched the two films, and PET-MAD relaxed them, and then, with every mass set to 25 u, melted the middle of the stack at 5000 K, held it at 3200 K for 4.5 ps, cooled it to 1400 K in 9 ps and then to 100 K, and relaxed it. r²SCAN at 500 eV (PAW, Γ point, dipole correction) then relaxed it for up to 12 steps, towards 0.12 eV/Å. Atoms tagged 0 stayed where the potentials put them, and those tagged 2 moved as one body. The undoped stacks' and crystalline oxides' values were calculated beforehand in the DFT code, with the same PAW files. A threshold shift is the vacuum step of a blank, which is the same stack with a layer of HfO₂, less this stack's.", "check_against_measurements": "This method missed its check: for six elements, differences between mean shifts were 0.32 V off, where 0.25 was allowed and predicting no change gives 0.44. That supports a large change's direction, and not its size. The other quantities are unchecked. No measured shift was compared for Be. No measured shift was compared for Ga.", "limits": "There is no silicon channel, gate metal or fixed charge, and the layer was put at the interface by hand. The potentials have no explicit long-range electrostatics. PET-MAD's energies favour large dipoles more than r²SCAN's do, so it probably exaggerates differences between layers. The slab's free faces can set its gap. The melt's height is fixed by an assumed volume for each oxide, which the added thickness mostly repeats.", "note": "This is one small glass. Its step scatters from glass to glass by 0.6 to 1.2 V, depending on the layer, so only the mean of many is a prediction. A state's shares are as the DFT code divides it among the atoms, and another division would give other shares.", "zero_of_the_shifts": "The blank only adds HfO₂ to HfO₂, which should shift nothing, yet its vacuum step lies 0.26 ± 0.05 V from that of the stack with no layer, for an unknown cause. So the zero of these shifts is unsure by about that much, and those from the blank were mostly more negative than the measured ones.", "threshold_shift_of_all_cells_V": {"mean": 0.163, "standard_error": 0.08, "cells": 128, "mean_from_the_stack_with_no_layer": 0.428}, "r2SCAN": {"vacuum_step_hafnia_less_silica_eV": -0.589, "slab_gap_eV": 3.602, "highest_filled_state_shares": {"O": 0.95, "Si": 0.0, "Hf": 0.04, "Ga": 0.0, "Be": 0.0}, "lowest_empty_state_shares": {"O": 0.55, "Si": 0.05, "Hf": 0.11, "Ga": 0.28, "Be": 0.02}, "threshold_shift_V": -1.252, "largest_force_left_eV_per_angstrom": 0.101, "dopants": {"Be": {"effective_coordination_number": 2.93, "oxygen_bond_angstrom": 1.558, "share_of_its_oxygens_on_Si": 0.33, "share_of_its_oxygens_on_Hf": 0.5}, "Ga": {"effective_coordination_number": 3.92, "oxygen_bond_angstrom": 1.866, "share_of_its_oxygens_on_Si": 0.3, "share_of_its_oxygens_on_Hf": 0.74}}, "Si_O_Si_bridges": 40, "oxygens_on_one_Si": 17, "O_O_bonds": 0}, "structure_from_the_learned_potentials": {"cell_angstrom": [10.5, 10.5, 29.0], "elements": "O Si O Si O O Si Si O Si O Si O O O O Si O O O O Si Si O O O Si O O O O O Si O O O O Si O O O O Si O O Si Si Si O O O Si O O Si O O O O O O Si Si O O O O O Si Si Si Si O Hf O O Hf O O O Hf Hf O O O Hf O Hf O Hf O O Hf O O O O Hf O O O O O Hf Hf O O Hf Hf O O Hf Hf O Hf O O Hf O O O O O O O O Hf O Hf O Hf O O O O O O Hf O O O Hf Hf Hf O Ga O O O O Ga Be Ga Be O Ga Ga O O O O O Ga", "tags": "0011100001111100010101111001100101010111011010111111001101100000000000111122222221121211112122221211111121212222222221211112222111221212111121111111111111111111111", "positions_angstrom": [[10.264, 2.8, 5.772], [2.263, 7.018, 7.316], [1.53, 5.05, 12.336], [9.908, 1.623, 19.618], [4.222, 8.745, 10.253], [3.798, 2.827, 8.561], [10.419, 5.594, 7.812], [8.931, 3.667, 6.28], [3.517, 6.931, 6.313], [7.278, 9.539, 14.909], [6.038, 2.907, 10.342], [4.408, 2.591, 10.048], [10.151, 2.742, 13.341], [7.594, 1.734, 12.171], [2.628, 7.058, 8.897], [5.298, 7.05, 8.137], [6.586, 6.3, 8.729], [1.039, 9.667, 14.061], [7.691, 7.498, 8.794], [8.864, 6.541, 10.931], [1.378, 5.684, 7.133], [1.84, 10.407, 12.858], [7.517, 2.864, 11.063], [8.826, 2.603, 10.151], [0.988, 0.019, 11.468], [4.754, 1.205, 6.62], [3.985, 2.627, 6.957], [6.111, 10.27, 11.306], [3.335, 9.834, 12.82], [5.816, 10.239, 8.59], [1.142, 0.468, 6.402], [7.504, 9.887, 13.357], [9.658, 3.0, 8.842], [5.598, 1.226, 13.718], [2.437, 2.69, 6.408], [7.971, 3.435, 15.028], [10.167, 6.987, 8.588], [7.505, 5.881, 11.51], [3.469, 3.556, 10.948], [7.897, 4.282, 11.96], [7.506, 3.908, 5.494], [1.68, 8.198, 10.876], [5.052, 10.143, 10.105], [3.308, 9.922, 7.712], [2.363, 4.944, 17.727], [5.055, 7.336, 6.55], [0.727, 9.404, 10.312], [9.084, 7.528, 9.654], [6.464, 5.743, 10.259], [1.951, 1.513, 13.356], [9.664, 8.92, 10.236], [3.048, 4.818, 11.882], [1.452, 8.335, 6.808], [1.031, 9.946, 8.808], [3.089, 7.565, 10.352], [4.148, 1.003, 10.297], [5.306, 8.948, 6.326], [3.555, 6.247, 11.217], [7.006, 6.574, 12.82], [5.923, 6.235, 5.684], [10.247, 4.506, 8.994], [1.723, 9.815, 7.387], [6.281, 4.722, 6.255], [6.855, 5.044, 7.745], [4.933, 3.802, 6.327], [8.547, 2.899, 7.663], [9.44, 5.187, 6.59], [0.447, 2.175, 8.257], [0.943, 2.064, 6.687], [4.836, 10.209, 7.284], [6.605, 0.548, 12.651], [0.773, 2.189, 14.303], [0.391, 5.102, 19.849], [3.81, 9.217, 17.784], [0.58, 6.451, 23.442], [0.574, 8.893, 23.504], [9.329, 2.505, 23.081], [2.325, 6.5, 21.484], [4.075, 6.45, 23.441], [2.326, 1.253, 21.5], [2.325, 7.746, 23.073], [8.978, 7.211, 16.679], [8.784, 2.806, 19.285], [9.326, 9.225, 21.691], [7.691, 10.129, 19.856], [5.828, 2.505, 23.081], [5.534, 8.264, 18.794], [6.513, 4.334, 16.197], [0.799, 2.451, 19.401], [1.695, 6.58, 19.314], [5.823, 6.504, 21.483], [3.004, 8.903, 15.895], [0.578, 5.088, 21.966], [2.326, 3.971, 21.684], [7.577, 8.893, 23.506], [0.577, 3.65, 23.5], [8.252, 7.857, 18.326], [9.326, 7.749, 23.074], [7.572, 5.36, 19.775], [7.715, 0.371, 15.768], [5.44, 5.073, 17.807], [9.455, 0.757, 18.16], [4.082, 5.442, 19.881], [9.521, 9.254, 19.004], [4.076, 10.339, 21.982], [0.452, 8.03, 19.564], [9.329, 6.501, 21.487], [1.02, 4.822, 16.309], [7.578, 10.341, 21.984], [5.828, 3.975, 21.686], [7.578, 1.208, 23.459], [2.327, 2.503, 23.082], [0.576, 10.34, 21.982], [9.33, 3.971, 21.682], [7.58, 5.087, 21.963], [0.58, 1.206, 23.458], [4.075, 8.891, 23.502], [9.245, 4.664, 18.785], [4.078, 1.205, 23.457], [0.154, 1.253, 15.52], [4.878, 3.181, 15.634], [5.395, 0.132, 17.638], [0.344, 0.157, 19.953], [5.828, 9.229, 21.694], [7.58, 3.65, 23.496], [5.827, 1.257, 21.5], [5.826, 7.747, 23.073], [5.654, 9.54, 15.23], [1.205, 9.976, 16.03], [10.202, 5.363, 14.447], [4.076, 5.087, 21.965], [2.326, 9.226, 21.691], [2.093, 5.955, 14.886], [9.327, 1.252, 21.501], [5.678, 5.735, 15.016], [7.575, 6.452, 23.437], [3.727, 2.536, 18.782], [2.424, 1.281, 19.396], [10.025, 3.584, 17.014], [10.272, 8.931, 16.923], [4.076, 3.648, 23.498], [8.787, 1.967, 16.657], [5.57, 1.182, 15.927], [5.871, 6.379, 19.349], [4.545, 7.447, 13.751], [5.956, 10.063, 19.344], [6.9, 2.466, 17.092], [3.583, 0.964, 15.433], [3.044, 7.548, 18.311], [7.91, 8.119, 15.263], [3.536, 2.589, 14.473], [1.076, 5.564, 13.678], [4.041, 9.139, 14.343], [5.979, 6.782, 13.876], [0.084, 6.182, 17.484], [9.029, 4.093, 13.728], [3.895, 4.256, 18.438], [3.847, 4.375, 13.307], [1.779, 3.252, 15.074], [4.049, 10.293, 19.798], [8.052, 5.444, 17.07], [2.185, 10.498, 17.811], [3.872, 5.876, 14.481]]}, "structure_after_r2SCAN": {"cell_angstrom": [10.5, 10.5, 29.0], "elements": "O Si O Si O O Si Si O Si O Si O O O O Si O O O O Si Si O O O Si O O O O O Si O O O O Si O O O O Si O O Si Si Si O O O Si O O Si O O O O O O Si Si O O O O O Si Si Si Si O Hf O O Hf O O O Hf Hf O O O Hf O Hf O Hf O O Hf O O O O Hf O O O O O Hf Hf O O Hf Hf O O Hf Hf O Hf O O Hf O O O O O O O O Hf O Hf O Hf O O O O O O Hf O O O Hf Hf Hf O Ga O O O O Ga Be Ga Be O Ga Ga O O O O O Ga", "tags": "0011100001111100010101111001100101010111011010111111001101100000000000111122222221121211112122221211111121212222222221211112222111221212111121111111111111111111111", "positions_angstrom": [[10.264, 2.8, 5.772], [2.263, 7.018, 7.316], [1.39, 5.024, 12.231], [9.679, 1.624, 19.506], [4.208, 8.726, 10.253], [3.798, 2.827, 8.561], [10.419, 5.594, 7.812], [8.931, 3.667, 6.28], [3.517, 6.931, 6.313], [7.122, 9.538, 14.873], [6.001, 2.888, 10.326], [4.377, 2.573, 10.052], [9.967, 2.77, 13.277], [7.608, 1.686, 12.1], [2.628, 7.058, 8.897], [5.298, 7.05, 8.137], [6.586, 6.3, 8.729], [0.866, 9.7, 13.955], [7.691, 7.498, 8.794], [8.811, 6.512, 10.924], [1.378, 5.684, 7.133], [1.696, 10.467, 12.795], [7.481, 2.845, 11.036], [8.805, 2.634, 10.139], [0.881, 0.07, 11.391], [4.754, 1.205, 6.62], [3.985, 2.627, 6.957], [6.101, 10.226, 11.286], [3.195, 9.917, 12.737], [5.816, 10.239, 8.59], [1.142, 0.468, 6.402], [7.485, 9.855, 13.339], [9.658, 3.0, 8.842], [5.634, 1.236, 13.662], [2.437, 2.69, 6.408], [7.768, 3.473, 14.939], [10.167, 6.987, 8.588], [7.431, 5.88, 11.495], [3.424, 3.538, 10.935], [7.788, 4.275, 11.927], [7.506, 3.908, 5.494], [1.648, 8.217, 10.865], [5.034, 10.127, 10.098], [3.308, 9.922, 7.712], [2.162, 4.974, 17.596], [5.055, 7.336, 6.55], [0.683, 9.405, 10.292], [9.074, 7.506, 9.659], [6.402, 5.747, 10.242], [1.755, 1.563, 13.29], [9.63, 8.906, 10.226], [2.926, 4.796, 11.837], [1.452, 8.335, 6.808], [1.031, 9.946, 8.808], [3.055, 7.568, 10.36], [4.126, 0.983, 10.285], [5.306, 8.948, 6.326], [3.473, 6.232, 11.216], [6.897, 6.571, 12.789], [5.923, 6.235, 5.684], [10.247, 4.506, 8.994], [1.723, 9.815, 7.387], [6.281, 4.722, 6.255], [6.855, 5.044, 7.745], [4.933, 3.802, 6.327], [8.547, 2.899, 7.663], [9.44, 5.187, 6.59], [0.447, 2.175, 8.257], [0.943, 2.064, 6.687], [4.836, 10.209, 7.284], [6.617, 0.52, 12.612], [0.575, 2.204, 14.239], [0.188, 5.128, 19.722], [3.588, 9.259, 17.666], [0.354, 6.479, 23.308], [0.348, 8.92, 23.37], [9.103, 2.533, 22.947], [2.099, 6.528, 21.35], [3.849, 6.478, 23.307], [2.1, 1.28, 21.366], [2.099, 7.774, 22.939], [8.744, 7.221, 16.624], [8.553, 2.788, 19.085], [9.1, 9.253, 21.557], [7.457, 10.16, 19.731], [5.602, 2.532, 22.948], [5.295, 8.298, 18.684], [6.312, 4.366, 16.109], [0.555, 2.48, 19.311], [1.501, 6.605, 19.203], [5.597, 6.532, 21.349], [2.8, 8.947, 15.771], [0.352, 5.115, 21.832], [2.1, 3.998, 21.55], [7.351, 8.921, 23.372], [0.351, 3.677, 23.366], [8.029, 7.84, 18.281], [9.1, 7.776, 22.94], [7.353, 5.354, 19.661], [7.568, 0.348, 15.749], [5.239, 5.114, 17.701], [9.251, 0.73, 18.061], [3.863, 5.495, 19.746], [9.298, 9.251, 18.934], [3.85, 10.367, 21.848], [0.26, 8.052, 19.468], [9.103, 6.528, 21.353], [0.804, 4.889, 16.2], [7.352, 10.368, 21.85], [5.602, 4.003, 21.553], [7.352, 1.235, 23.325], [2.101, 2.53, 22.948], [0.35, 10.367, 21.848], [9.104, 3.998, 21.548], [7.354, 5.115, 21.829], [0.354, 1.233, 23.324], [3.849, 8.919, 23.368], [9.038, 4.678, 18.691], [3.852, 1.233, 23.323], [-0.042, 1.261, 15.444], [4.664, 3.225, 15.598], [5.18, 0.159, 17.507], [0.134, 0.171, 19.835], [5.602, 9.257, 21.56], [7.354, 3.678, 23.362], [5.601, 1.284, 21.366], [5.6, 7.775, 22.939], [5.492, 9.571, 15.126], [0.966, 9.964, 15.936], [10.042, 5.403, 14.331], [3.85, 5.114, 21.831], [2.1, 9.253, 21.557], [1.916, 6.0, 14.763], [9.101, 1.279, 21.367], [5.497, 5.777, 14.931], [7.349, 6.48, 23.303], [3.476, 2.58, 18.663], [2.185, 1.318, 19.266], [9.84, 3.618, 16.895], [10.034, 8.915, 16.821], [3.85, 3.676, 23.364], [8.594, 1.998, 16.618], [5.418, 1.218, 15.798], [5.675, 6.418, 19.234], [4.407, 7.51, 13.664], [5.725, 10.099, 19.214], [6.7, 2.493, 16.977], [3.451, 1.002, 15.25], [2.796, 7.596, 18.153], [7.631, 8.063, 15.212], [3.309, 2.688, 14.45], [0.919, 5.573, 13.564], [3.877, 9.207, 14.253], [5.846, 6.838, 13.823], [-0.13, 6.214, 17.385], [8.864, 4.121, 13.681], [3.69, 4.296, 18.311], [3.664, 4.382, 13.293], [1.562, 3.277, 15.025], [3.807, 10.335, 19.663], [7.853, 5.441, 16.994], [1.953, 10.548, 17.663], [3.702, 5.954, 14.398]]}, "run_times": ["melt and quench of 2 cells with the learned potential PET-MAD, 64 runs (163 atoms): 2,956 to 6,486 s each on 4 vCPUs (AMD EPYC).", "r²SCAN relaxation, 128 runs (163 atoms): 114 to 1,093 s each on 16 vCPUs (AMD EPYC, Intel Xeon).", "HSE06 single point, 4 runs (163 atoms): 380 to 1,127 s each on 16 vCPUs (AMD EPYC, Intel Xeon)."]}